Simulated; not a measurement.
{"formula": "C14H13NO5", "space_group": "P-1", "property": "relaxed structure and formation energy", "method": {"name": "r²SCAN+rVV10", "program": "dft", "known_error": "On molecular and organic crystals with hydrogen in our tests, none with a Hubbard U, it put 14 formation energies 0.1 eV per atom below their measured enthalpies, and made volumes 5% too small, on average. Its competing phases and elements may have used any of our builds. Put on one zero, their energies agreed within 0.13 meV per atom in nine of ten, but about one magnetic run in fifty ended in another state."}, "notes": ["The hull is built from a list of measured and predicted phases of these elements, in the same method. Most of those were relaxed by a learned potential and then loosely by DFT, which in a few left the potential's cell as it was.", "The formation energy leaves out zero-point energy, which matters with so much hydrogen.", "The cohesive energy is relative to free atoms, and not to free molecules.", "An organic compound can lie far above the hull and still keep, since its bonds change only over high barriers.", "The groups are judged by their atoms' distances, and leave out bonds to metals.", "A label such as C1 counts that element's sites, in the structure's order.", "The formation energy is relative to graphite, H₂ molecules, O₂ molecules and N₂ molecules.", "Our list of phases has no other structure of this formula, so none was compared.", "In a crystal of molecules, the gap in r²SCAN+rVV10 was typically 35 to 45% narrower than by G₀W₀ in our tests."], "caution": "Some of these results are doubtful; see the notes after them.", "structure": {"cell": {"a": 8.287, "b": 8.736, "c": 9.428, "alpha": 72.32, "beta": 70.32, "gamma": 73.92}, "sites": [["C", "2i", 0.0081, 0.2007, 0.432], ["C", "2i", 0.0901, 0.6322, 0.0846], ["C", "2i", 0.1675, 0.5854, 0.9447], ["C", "2i", 0.1518, 0.5474, 0.213], ["C", "2i", 0.1846, 0.7456, 0.5157], ["C", "2i", 0.2406, 0.984, 0.0125], ["C", "2i", 0.3068, 0.4525, 0.9279], ["C", "2i", 0.2888, 0.4149, 0.1981], ["C", "2i", 0.275, 0.1995, 0.4679], ["C", "2i", 0.3649, 0.3671, 0.0576], ["C", "2i", 0.3564, 0.2716, 0.5488], ["C", "2i", 0.3769, 0.305, 0.315], ["C", "2i", 0.394, 0.8543, 0.0428], ["C", "2i", 0.4725, 0.8038, 0.7778], ["H", "2i", 0.0186, 0.2649, 0.9063], ["H", "2i", 0.1181, 0.6536, 0.8459], ["H", "2i", 0.0947, 0.5845, 0.3219], ["H", "2i", 0.1584, 0.9404, -0.0295], ["H", "2i", 0.2208, 0.6149, 0.5185], ["H", "2i", 0.1692, 0.024, 0.1193], ["H", "2i", 0.246, 0.7739, 0.5875], ["H", "2i", 0.2328, 0.8093, 0.3951], ["H", "2i", 0.2631, 0.3412, 0.6315], ["H", "2i", 0.2881, 0.0865, 0.9214], ["H", "2i", 0.3681, 0.4193, 0.818], ["H", "2i", 0.3098, 0.068, 0.4786], ["H", "2i", 0.4562, 0.186, 0.6004], ["O", "2i", 0.091, 0.2528, 0.5058], ["O", "2i", 0.0882, 0.1197, 0.3373], ["O", "2i", 0.3601, 0.9045, 0.7275], ["O", "2i", 0.4327, 0.3791, 0.4033], ["O", "2i", 0.4382, 0.8232, 0.1607], ["N", "2i", 0.5068, 0.2319, 0.0727]], "relaxed_in": "r²SCAN+rVV10", "before_relaxation": {"source": "a measured one from the Crystallography Open Database", "space_group": "P-1", "cell": {"a": 8.366, "b": 9.665, "c": 9.73, "alpha": 68.82, "beta": 68.35, "gamma": 68.44}, "sites": [["C", "2i", 0.0303, 0.201, 0.4286], ["C", "2i", 0.0733, 0.6435, 0.1071], ["C", "2i", 0.1387, 0.6086, 0.9683], ["C", "2i", 0.1467, 0.5478, 0.2266], ["C", "2i", 0.1678, 0.7488, 0.5263], ["C", "2i", 0.2566, 0.9632, 0.0361], ["C", "2i", 0.2793, 0.4819, 0.9406], ["C", "2i", 0.2855, 0.4197, 0.2021], ["C", "2i", 0.2893, 0.2059, 0.4643], ["C", "2i", 0.3526, 0.3857, 0.0617], ["C", "2i", 0.3606, 0.2758, 0.5383], ["C", "2i", 0.3867, 0.2994, 0.31], ["C", "2i", 0.4145, 0.8246, 0.0542], ["C", "2i", 0.4684, 0.8018, 0.7902], ["H", "2i", 0.0202, 0.2688, 0.8793], ["H", "2i", 0.0861, 0.6729, 0.89], ["H", "2i", 0.1031, 0.5698, 0.3214], ["H", "2i", 0.1651, 0.9342, 0.0244], ["H", "2i", 0.2077, 0.6383, 0.5507], ["H", "2i", 0.2108, 0.0018, 0.1252], ["H", "2i", 0.2122, 0.7853, 0.5809], ["H", "2i", 0.2119, 0.7903, 0.4181], ["H", "2i", 0.268, 0.3458, 0.596], ["H", "2i", 0.2933, 0.0419, 0.9471], ["H", "2i", 0.3236, 0.4614, 0.8452], ["H", "2i", 0.3412, 0.0943, 0.4804], ["H", "2i", 0.4384, 0.1998, 0.6], ["O", "2i", 0.1003, 0.2495, 0.5022], ["O", "2i", 0.1242, 0.1285, 0.3369], ["O", "2i", 0.3482, 0.9089, 0.7502], ["O", "2i", 0.456, 0.3535, 0.3903], ["O", "2i", 0.4699, 0.7777, 0.1656], ["N", "2i", 0.4991, 0.249, 0.0647]]}}, "values": {"formation_energy_eV_per_atom": -0.286, "energy_above_hull_meV_per_atom": 245, "cohesive_energy_eV_per_atom": 5.05, "band_gap_eV": 3.23, "gap_is_direct": false, "least_direct_gap_eV": 3.26, "density_g_per_cm3": 1.52, "volume_Å3_per_atom": 9.1, "magnetic_order": "none", "covalent_groups_of_non_metals_per_formula_unit": {"C14H13NO5": 1}, "dimensions_of_bonding": 0, "is_polar": false, "nearest_neighbours_Å": {"C–H": 1.08, "C–O": 1.21, "C–C": 1.38, "C–N": 1.41}, "neighbours": {"C1": "2 O at 1.21 and 1.36 Å and 1 C at 1.49 Å", "C2, C3, C4 and C7": "1 H at 1.08 Å and 2 C at 1.38 to 1.40 Å (C–C–C 117 to 122°)", "C5 and C6": "3 H at 1.09 Å and 1 C at 1.49 Å", "C8": "3 C (1 at 1.38, 1 at 1.40 and 1 at 1.48 Å)", "C9": "1 H at 1.09 Å, 1 O at 1.42 Å and 2 C at 1.52 and 1.56 Å", "C10": "2 C at 1.39 and 1.40 Å and 1 N at 1.43 Å", "C11": "2 H at 1.09 Å (110° apart), 1 O at 1.46 Å and 1 C at 1.52 Å (O–C–C 92°)", "C12": "1 O at 1.44 Å and 3 C (1 at 1.48, 1 at 1.53 and 1 at 1.56 Å)", "C13 and C14": "1 O at 1.21 to 1.22 Å, 1 N at 1.41 Å and 1 C at 1.49 to 1.53 Å", "H1, H2, H3, H4, H5, H6, H7, H8, H9, H10, H11, H12 and H13": "1 C at 1.08 to 1.09 Å", "O1 and O4": "2 C at 1.36 to 1.46 Å (92 to 115° apart)", "O2, O3 and O5": "1 C at 1.21 to 1.22 Å", "N": "3 C (2 at 1.41 and 1 at 1.43 Å)"}, "lowest_mixture_of_other_formulas": [{"formula": "C", "share_of_atoms": 0.424}, {"formula": "H2O", "space_group": "R-3", "share_of_atoms": 0.364, "formation_energy_eV_per_atom": -1.067, "structure_is_from": "the Materials Project"}, {"formula": "NH3·H2O", "space_group": "Pbca", "share_of_atoms": 0.212, "formation_energy_eV_per_atom": -0.675}], "energy_above_that_mixture_meV_per_atom": 245}, "measured": ["Measured at an unlisted temperature: a = 8.366 Å, b = 9.665 Å, c = 9.730 Å, α = 68.82°, β = 68.35° and γ = 68.44° (Zhang et al., Journal of the Chemical Society, Perkin Transactions 1, 2002; COD 7204302). The relaxed volume is 8.5% smaller. In the measured cell, the relaxed fractional coordinates put the farthest atom 0.53 Å from its measured place."], "notes_on_the_results": {"notes": ["DFT reaches this structure both by itself and after a learned potential has taken the relaxation's first steps. No distortion of lower symmetry was looked for, except any that an order of spins or orbitals brings, so the crystal may be unstable against one.", "The crystal's relaxation moved far from the starting structure.", "Its volume ends 9% smaller and its cell's b ends 10% shorter than in the measured structure from which it began. The calculation leaves out thermal and zero-point expansion.", "The strongest bonds, judged by their lengths, form separate C₁₄H₁₃O₅N groups, and the shortest contact between those is H–O at 2.28 Å. Between atoms other than H it is C–O at 3.08 Å.", "No moments survive from a start with parallel spins.", "The band gap is indirect, from the zone-boundary point k = (0, 0.5, 0.5) to the zone-boundary point k = (0.5, 0.5, 0). The least direct gap lies at the zone-boundary point k = (0, 0.5, 0). Here k is in the reciprocal axes of the conventional cell."]}, "run_times": {"relaxation_and_ground_state": ["The learned potential PET-MAD, first guess at the structure, which DFT may not use (66 atoms): 61 s on 4 vCPUs (AMD EPYC).", "r²SCAN+rVV10 single point, 2 runs (66 atoms, spin-polarised): 18 s (18 k-points) and 29 s (3×3×3 k-mesh) on 16 vCPUs (Intel Xeon).", "r²SCAN+rVV10 relaxation, 5 runs (66 atoms): from 10 s (12 k-points, 2 steps) to 58 s (80 k-points, 2 steps) on 16 vCPUs (Intel Xeon), summing to 3.1 min.", "r²SCAN+rVV10 single point with band energies, 3 runs (66 atoms, 3×3×3 k-mesh): from 25 s (bands at 30 k-points) to 56 s (bands at 97 k-points) on 16 vCPUs (Intel Xeon), summing to 2.0 min.", "Together these used 98 vCPU-minutes."]}}